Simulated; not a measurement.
{"formula": "FeBeSi", "space_group": "I4mm", "property": "orbital make-up of the electronic states", "method": {"name": "r²SCAN, with Löwdin's projections of the states", "program": "our DFT code", "known_error": "In our tests on 61 crystals, our DFT code and VASP agreed within 0.05 eV on a centre and 1 point on a share nine times in ten, but another choice of orbitals often changes a share by 10 to 60% of itself, and typically moves a centre by 0.1 eV, or by 0.3 for an early metal's d and 0.7 for a metal's p."}, "notes": ["Our DFT code projects the states on free atoms' orbitals, made orthogonal by Löwdin's method, and our own script averages over energy, so counts and shares are approximate.", "A shell's centre is the mean energy of the middle 80% of its filled states, over all its element's atoms, and its marks are the means around their 10% and 90% points. Its count includes its share of the bonds, so a formally empty shell has one too.", "Energies are from the valence-band top, and states are counted down to −12 eV, or −17 for Si 3p. A shell may have gaps between its marks, so its centre is a mean and needn't be a level. Weight in a distant band can pull a mark far out, and the centre too.", "The shares of the highest filled and the lowest empty state are means over any states that are degenerate with them. Those within 0.3 eV can differ, since a flatter band nearby can outweigh that state.", "The remaining notes are on the crystal's structure and ground state.", "r²SCAN puts the magnetic metals Cr, Fe and Co too low in energy beside many of their compounds, so one that has been made can seem unstable, most of all where that element is among its competing phases.", "In an intermetallic compound, boride, carbide or silicide of a transition metal, the gap in r²SCAN can be too wide as well as too narrow."], "caution": "Some of these results are doubtful; see the notes after them.", "structure": {"cell": {"a": 2.795, "c": 7.325}, "sites": [["Fe", "2a", 0, 0, 0], ["Be", "2a", 0, 0, 0.3437], ["Si", "2a", 0, 0, 0.6693]], "relaxed_in": "r²SCAN", "starting_structure": "a calculated one from the Alexandria database"}, "values": {"filled_shells": {"Fe 3d": {"electrons_per_atom": 7.1, "centre_eV": -1.79, "lower_mark_eV": -4.4, "upper_mark_eV": -0.7}, "Si 3p": {"electrons_per_atom": 2.6, "centre_eV": -4.71, "lower_mark_eV": -8.7, "upper_mark_eV": -1.1}}, "shares_within_0.3_eV_of_the_valence_band_top_percent": {"Si 3p": 31, "Fe 3d": 17, "the rest": 52}, "shares_within_0.3_eV_of_the_conduction_band_bottom_percent": {"Fe 3d": 86, "Si 3p": 7, "the rest": 7}, "shares_of_the_highest_filled_state_percent": {"Si 3p": 47, "Fe 3d": 8, "the rest": 46}, "shares_of_the_lowest_empty_state_percent": {"Fe 3d": 83, "Si 3p": 9, "the rest": 8}}, "ground_state": {"method": "r²SCAN", "program": "our DFT code", "energy_above_hull_meV_per_atom": 17, "magnetic_order": "none"}, "notes_on_the_results": {"notes": ["The rest of the states lies in shells that aren't named, such as most elements' outer s, or in no orbital, as between the atoms. At the valence-band top it is so large that the named shells are a poor description. Most metals' empty p shells aren't projected on, so their neighbours' counts and shares take in part of that weight.", "The remaining notes are on the crystal's structure and ground state.", "The crystal lies 17 meV per atom above another structure of this formula, one from Alexandria in space group Fdd2."]}, "run_times": {"this_property": ["Our DFT code, r²SCAN single point with density of states (3 atoms, 11×11×11 k-mesh, 21×21×21 k-mesh for the density of states): 26 s on 4 vCPUs (Intel Xeon)."]}}